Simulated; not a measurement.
{"property": "binding energies and charge levels of a defect pair", "host": "cuprite Cu₂O", "formula": "Cu2O", "space_group": "Pn-3m", "defect": "Mg on a site of Cu next to an interstitial H", "symbol": "Mg_Cu–H_i", "method": "The defects' values and the gaps are calculated by DFT, and not measured. The main ones are the hybrid HSE06's, with r²SCAN's beside them where those were obtained. The program is the DFT code, a plane-wave PAW code, at 420 eV, with one mean-value k-point in each supercell. In every functional the cell is held at r²SCAN's lattice, and the host's sites and the distances between them are r²SCAN's. At each charge r²SCAN relaxed many starts in the small cell (sites, bonds made or broken, spins and random moves), and the best of those in the main cell. HSE06 then relaxed the best few at the charges that might be stable, with further starts where a carrier might settle on one atom. Charged cells have Kumagai and Oba's correction (Phys. Rev. B 89, 195205), by our own code, with the static permittivity. Band edges are the perfect crystal's in the same functional, a hybrid's from a coarse mesh plus r²SCAN's change to a fine one, and they aren't shifted to the measured gap. As a check of the size, r²SCAN's lowest structures were relaxed again in the large cell. There is no spin–orbit coupling, dispersion term or vibrational energy. Each run's spin is collinear and fixed. Open shells with no net spin were tried only on dangling bonds in a covalent crystal, or where some moments had turned over by themselves. Holes on separate anions were mostly tried only with parallel spins, so their net spin is undecided.", "known_error": "Against 60 measured levels of pairs, most of them in Si and none a deep one in an oxide, this method's HSE06 missed by 0.09 eV on average and by at most 0.42, so close levels or spins may be in the wrong order, and 14 of the 60 came out metastable or at or beyond a band's edge. Against 18 measured binding energies HSE06 missed by 0.21 eV on average and by at most 0.74, nearly always binding too strongly. Other functionals' values weren't checked against measurements. Levels in wide-gap oxides and nitrides are probably less sure, since they move with the share of exact exchange. The large cell moved about 95% of r²SCAN's levels and bindings by 0.09 eV or less, though it tends to move a layered host's further. Searching 61 defects again, with three times the random moves, found a lower state in HSE06 for 5 of them, by 0.2 to 0.5 eV, and at 7 of 183 stable charges.", "definitions": "The two parts are nearest neighbours of their kinds of site, and an interstitial lies beside its partner or on an atom beside it. A binding energy is the separate parts' energy less the pair's, so it's positive where they attract. At a fixed charge the parts share it in the cheapest way that their counted states allow, which may leave a hole (h⁺) or an electron (e⁻) to the crystal. At a given Fermi level each has its own stable charge, and electrons come and go at that level. A neutral defect is the lowest of its neutral state and its charged ones with their carriers given to the crystal, at the band's edge or self-trapped. Each charge has the lowest sites, shape and spin that were found for it, so a level may join states on unlike sites. Levels are thermodynamic. Stable charges, structures and unlabelled values are HSE06's. A level at or just beyond an edge is of a localised state, and may lie inside the real gap, above all where HSE06's is too narrow. Another functional's values are for the same charges, from its own valence band, and may lie outside its own gap. They're left out where no such state was obtained in it, or its lowest isn't counted. A state isn't counted if a carrier has over 30% of its weight spread on the far half of the atoms, so shallow, hydrogen-like levels are missing, and such a donor or acceptor shows as charged across the gap. Nor is one in which the host breaks down at an extreme charge, by joining its anions with more holes than the parts bring or by further atoms leaving their sites, though most that have a milder charge's shape do count, as do most pairs with v_O at +2. Such states weren't searched in full. A state's energy is its cell's less the perfect cell's, with its electrons exchanged at the valence band's top and no reservoir for its atoms. Its nearest atoms are in Å from its middle. An atom's moment is the spin in its share of the cell, which can be a neighbour's dangling bond's. A small v is a vacancy.", "notes_with_values_in_HSE06_unless_they_name_another_method": ["Some of these results are doubtful; see the notes after them."], "band_gap_eV": {"HSE06": 2.03, "r2SCAN": 0.79}, "binding_energies": {"at_fixed_charge": [{"reaction": "Mg_Cu(+1) + H_i(0) → Mg_Cu–H_i(+1)", "binding_eV": {"HSE06": 0.7, "r2SCAN": 0.8, "r2SCAN_in_the_large_cell": 0.71}}, {"reaction": "Mg_Cu(+1) + H_i(-1) → Mg_Cu–H_i(0)", "binding_eV": {"HSE06": 2.02, "r2SCAN": 1.9, "r2SCAN_in_the_large_cell": 1.8}}], "by_fermi_level_in_HSE06": [{"fermi_level": "the valence band's top", "reaction": "Mg_Cu(+1) + H_i(+1) + e⁻ → Mg_Cu–H_i(+1)", "binding_eV": {"HSE06": 0.0}}, {"fermi_level": "mid-gap", "reaction": "Mg_Cu(+1) + H_i(0) + e⁻ → Mg_Cu–H_i(0)", "binding_eV": {"HSE06": 1.48}}, {"fermi_level": "the conduction band's bottom", "reaction": "Mg_Cu(-1) + H_i(-1) → Mg_Cu–H_i(0) + 2 e⁻", "binding_eV": {"HSE06": 1.35}}], "between_neutral_defects_in_HSE06": {"binding_eV": {"HSE06": 2.03}, "with_their_carriers_in_the_crystal": []}}, "stable_charges_in_HSE06": [1, 0], "charge_transition_levels": [{"transition": "(+1/0)", "above_valence_band_eV": {"HSE06": 0.23, "r2SCAN": -0.26, "r2SCAN_in_the_large_cell": -0.22}, "below_conduction_band_in_HSE06_eV": 1.8}], "parts_alone": {"Mg_Cu": {"stable_charges_in_HSE06": [1, 0, -1], "charge_transition_levels": [{"transition": "(+1/0)", "above_valence_band_eV": {"HSE06": 1.57, "r2SCAN": 0.6, "r2SCAN_in_the_large_cell": 0.62}, "below_conduction_band_in_HSE06_eV": 0.46}, {"transition": "(0/-1)", "above_valence_band_eV": {"HSE06": 1.83, "r2SCAN": 0.83, "r2SCAN_in_the_large_cell": 0.82}, "below_conduction_band_in_HSE06_eV": 0.2}]}, "H_i": {"stable_charges_in_HSE06": [1, 0, -1], "charge_transition_levels": [{"transition": "(+1/0)", "above_valence_band_eV": {"HSE06": 0.7, "r2SCAN": 0.11, "r2SCAN_in_the_large_cell": 0.11}, "below_conduction_band_in_HSE06_eV": 1.33}, {"transition": "(0/-1)", "above_valence_band_eV": {"HSE06": 1.55, "r2SCAN": 0.84, "r2SCAN_in_the_large_cell": 0.87}, "below_conduction_band_in_HSE06_eV": 0.48}]}}, "states": [{"method": "HSE06", "charge": 2, "stable_for_fermi_levels_eV": null, "net_spin_μB": 0, "structure": "One Mg lies between the sites, with 4 O at 1.93 to 2.18 Å. One H lies between the sites, with 3 Cu at 1.55 to 1.74 Å. A 2-fold site of Cu is empty, 1.11 Å from the Mg and 5.12 Å from the H. Those two atoms are 4.04 Å apart. Of the host's other atoms, these have drawn together: Cu–Cu from 3.00 to 2.40 Å.", "energy_eV": {"HSE06": 4683.088}, "of_which_Kumagai_Oba_correction_eV": 0.68}, {"method": "HSE06", "charge": 1, "stable_for_fermi_levels_eV": [0.0, 0.23], "net_spin_μB": 1, "structure": "One Cu lies between the sites, with 1 O at 1.94 Å, 1 H at 2.44 Å and 4 Cu at 2.45 to 2.55 Å. One Mg lies between the sites, with 4 O at 1.93 to 2.08 Å. One H lies between the sites, with 1 O at 0.97 Å. One O lies between the sites, with 1 H at 0.97 Å, 1 Mg at 1.94 Å and 2 Cu at 1.94 to 1.98 Å. A 2-fold site of Cu is empty, 1.04 Å from the Cu, 2.10 Å from the Mg and 1.99 Å from the H. A 4-fold site of O is empty, 1.35 Å from the Cu, 3.00 Å from the Mg and 2.00 Å from the H. A 2-fold site of Cu is empty, 3.67 Å from the Cu, 1.01 Å from the Mg and 3.23 Å from the H. Of the host's other atoms, these have drawn together: Cu–Cu from 3.00 to 2.51 Å, Cu–Cu from 3.00 to 2.50 Å, Cu–Cu from 3.00 to 2.44 Å and Cu–Cu from 3.00 to 2.52 Å. Its largest moments, in μB, are 0.15 on Cu and 0.10 on Cu.", "energy_eV": {"HSE06": 4682.411}, "of_which_Kumagai_Oba_correction_eV": 0.134, "nearest_atoms": ["Cu -0.60 -1.39 0.56", "Mg -0.64 1.36 -0.40", "H 1.32 0.11 0.67", "O 0.66 -0.03 -0.02", "O -1.49 0.71 -2.05", "Cu 1.54 -1.04 -1.47", "O -1.55 0.91 1.42", "Cu 1.49 -2.83 0.31", "O 2.62 0.74 1.81", "O 0.42 2.95 -0.19", "Cu -0.22 -2.82 -1.43", "Cu 1.76 2.22 0.95", "Cu 1.59 -0.31 2.95", "Cu 3.71 -0.37 0.79", "Cu -2.72 -2.61 0.74", "Cu -0.58 -2.53 2.83", "Cu -2.48 -0.26 2.53"], "next_state_found": {"method": "HSE06", "higher_by_eV": {"HSE06": 0.18}, "net_spin_μB": 1, "structure": "One Mg lies between the sites, with 4 O at 1.94 to 2.18 Å. One H lies between the sites, with 3 Cu at 1.55 to 1.76 Å. A 2-fold site of Cu is empty, 1.12 Å from the Mg and 5.14 Å from the H. Those two atoms are 4.04 Å apart. Of the host's other atoms, these have drawn together: Cu–Cu from 3.00 to 2.41 Å. Its largest moments, in μB, are 0.37 on Cu and 0.17 on Cu."}}, {"method": "HSE06", "charge": 0, "stable_for_fermi_levels_eV": [0.23, 2.03], "net_spin_μB": 0, "structure": "One Cu lies between the sites, with 1 O at 1.85 Å, 3 Cu at 2.34 to 2.45 Å and 1 H at 2.36 Å. One Mg lies 0.78 Å from a 2-fold site of Cu, with 4 O at 1.91 to 2.20 Å. One H lies between the sites, with 1 O at 0.99 Å. One O lies 0.97 Å from a 2-fold site of Cu, with 1 H at 0.99 Å, 2 Cu at 1.85 to 2.40 Å and 1 Mg at 1.91 Å. A 4-fold site of O is empty, 1.01 Å from the Cu, 2.92 Å from the Mg and 3.01 Å from the H. Of the host's other atoms, these have drawn together: Cu–Cu from 3.00 to 2.45 Å, Cu–Cu from 3.00 to 2.47 Å and Cu–Cu from 3.00 to 2.44 Å.", "energy_eV": {"HSE06": 4682.641}, "of_which_Kumagai_Oba_correction_eV": 0, "nearest_atoms": ["Cu -0.01 -1.31 0.31", "Mg 0.21 1.36 -1.31", "H -0.77 0.80 1.05", "O -0.07 0.54 0.39", "Cu 1.68 -1.11 -1.45", "O -1.82 1.19 2.09", "Cu -0.05 -2.85 -1.47", "O -1.24 0.80 -2.46", "O 0.68 3.04 -0.46", "Cu 1.72 -2.88 0.25", "O 2.11 0.70 -2.20", "Cu 1.72 2.08 0.82", "Cu -0.58 2.11 3.06", "Cu -2.79 2.10 0.86"], "next_state_found": {"method": "HSE06", "higher_by_eV": {"HSE06": 0.36}, "net_spin_μB": 0, "structure": "One Cu lies between the sites, with 1 O at 1.98 Å, 3 Cu at 2.39 to 2.50 Å and 1 H at 2.43 Å. One Mg lies between the sites, with 4 O at 1.90 to 2.07 Å. One H lies between the sites, with 1 O at 0.96 Å. One O lies between the sites, with 1 H at 0.96 Å, 1 Mg at 1.90 Å and 3 Cu at 1.98 to 2.56 Å. A 2-fold site of Cu is empty, 1.17 Å from the Cu, 2.10 Å from the Mg and 1.94 Å from the H. A 4-fold site of O is empty, 1.18 Å from the Cu, 3.05 Å from the Mg and 2.07 Å from the H. A 2-fold site of Cu is empty, 3.66 Å from the Cu, 1.06 Å from the Mg and 3.27 Å from the H. Of the host's other atoms, these have drawn together: Cu–Cu from 3.00 to 2.48 Å, Cu–Cu from 3.00 to 2.43 Å and Cu–Cu from 3.00 to 2.48 Å."}}, {"method": "HSE06", "charge": -1, "stable_for_fermi_levels_eV": null, "net_spin_μB": 1, "structure": "One O lies between the sites, with 3 Cu at 1.87 to 2.01 Å and 1 Mg at 1.95 Å. One Cu lies between the sites, with 1 O at 1.86 Å, 1 H at 2.33 Å and 3 Cu at 2.33 to 2.47 Å. One O lies 0.95 Å from a 2-fold site of Cu, with 1 H at 0.99 Å, 1 Cu at 1.86 Å and 1 Mg at 1.91 Å. One Mg lies 0.55 Å from a 2-fold site of Cu, with 4 O at 1.91 to 1.95 Å. One H lies between the sites, with 1 O at 0.99 Å. A 4-fold site of O is empty, 2.90 Å from the O, 1.03 Å from the Cu and 2.30 Å from the O. A 4-fold site of O is empty, 1.22 Å from the O, 4.49 Å from the Cu and 4.43 Å from the O. The two empty sites are 3.68 Å apart. Of the host's other atoms, these have drawn together: Cu–Cu from 3.00 to 2.38 Å, Cu–Cu from 3.00 to 2.44 Å, Cu–Cu from 3.00 to 2.46 Å and Cu–Cu from 3.00 to 2.45 Å. Its largest moments, in μB, are 0.13 on Cu, 0.13 on Cu, 0.10 on O and 0.10 on Cu.", "energy_eV": {"HSE06": 4684.854}, "of_which_Kumagai_Oba_correction_eV": 0.236}, {"method": "HSE06", "charge": -2, "stable_for_fermi_levels_eV": null, "net_spin_μB": 0, "structure": "One O lies between the sites, with 3 Cu at 1.87 to 2.08 Å and 1 Mg at 1.91 Å. One Cu lies between the sites, with 1 O at 1.86 Å, 1 H at 2.32 Å and 3 Cu at 2.33 to 2.47 Å. One O lies 0.97 Å from a 2-fold site of Cu, with 1 H at 0.99 Å, 2 Cu at 1.86 to 2.39 Å and 1 Mg at 1.92 Å. One Mg lies 0.49 Å from a 2-fold site of Cu, with 4 O at 1.91 to 1.96 Å. One H lies between the sites, with 1 O at 0.99 Å. A 4-fold site of O is empty, 2.84 Å from the O, 1.04 Å from the Cu and 2.35 Å from the O. A 4-fold site of O is empty, 1.40 Å from the O, 4.49 Å from the Cu and 4.54 Å from the O. The two empty sites are 3.68 Å apart. Of the host's other atoms, these have drawn together: Cu–Cu from 3.00 to 2.34 Å, Cu–Cu from 3.00 to 2.45 Å, Cu–Cu from 3.00 to 2.48 Å, Cu–Cu from 3.00 to 2.43 Å and Cu–Cu from 3.00 to 2.46 Å, and 1 more pairs.", "energy_eV": {"HSE06": 4687.007}, "of_which_Kumagai_Oba_correction_eV": 0.766}], "search": {"charges_tried": [-4, -3, -2, -1, 0, 1, 2], "r2SCAN_relaxations_in_the_small_cell": 479, "r2SCAN_relaxations_in_the_main_cell": 57, "HSE06_relaxations": 18}, "host_crystal": {"lattice": "relaxed in r²SCAN", "primitive_cell_Å": ["4.2457 0.0000 0.0000", "0.0000 4.2457 0.0000", "0.0000 0.0000 4.2457"], "atoms_Å": ["Cu 0.0000 0.0000 0.0000", "Cu 0.0000 2.1228 2.1228", "Cu 2.1228 2.1228 0.0000", "Cu 2.1228 0.0000 2.1228", "O 1.0614 1.0614 1.0614", "O 3.1842 3.1842 3.1842"], "static_permittivity_in_r2SCAN_xx_yy_zz": [9.2, 9.2, 9.2], "supercells": {"small": {"atoms": 72, "nearest_image_Å": 10.4}, "main": {"atoms": 120, "nearest_image_Å": 12.7, "matrix": [[-2, 1, 2], [2, -2, 1], [2, 1, 2]], "k_point": [0.23, -0.23, 0.25]}, "large": {"atoms": 240, "nearest_image_Å": 15.9}}}, "notes_on_the_results": {"notes_with_values_in_HSE06_unless_they_name_another_method": ["Mg_Cu–H_i(+1) has more of the host's atoms off their sites than at +2, so its further carriers may be held by the rearranged host as much as by the defect.", "Mg_Cu–H_i(0) has more of the host's atoms off their sites than at +2, so its further carriers may be held by the rearranged host as much as by the defect.", "Mg_Cu(-1) has more of the host's atoms off their sites than at +1, so its further carriers may be held by the rearranged host as much as by the defect.", "H_i(-1) has more of the host's atoms off their sites than at +1, so its further carriers may be held by the rearranged host as much as by the defect."]}, "run_times": ["search of many r²SCAN relaxations, four at a time, in the small cell, 11 runs (72 to 73 atoms): 1,555 to 2,668 s each on 16 vCPUs (AMD EPYC).", "r²SCAN relaxation, in the main cell, 58 runs: 57 to 519 s each on 8 vCPUs (AMD EPYC, Intel Xeon).", "HSE06 band edges, in the primitive cell (6 atoms): 10 s on 32 vCPUs (AMD EPYC).", "r²SCAN band edges, in the primitive cell, 2 runs (6 atoms): 4 to 7 s each on 32 vCPUs (AMD EPYC).", "HSE06 relaxation, in the main cell, 19 runs: 5 to 14 s each on one H100.", "r²SCAN relaxation, in the large cell, 6 runs: 5 to 12 s each on one H100."]}